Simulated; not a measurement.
{"formula": "Rb2HfBr2Cl4", "space_group": "I4/mmm", "property": "effective masses", "method": {"name": "r²SCAN+rVV10 without spin–orbit coupling or phonons, as the bare bands' conductivity masses, averaged over each edge's carriers at 300 K", "program": "The DFT code and BoltzTraP2 26.3.1", "known_error": "In our tests against HSE06 with spin–orbit coupling, r²SCAN's mean masses were 8% off for the electrons of 12 semiconductors and 13% off for the holes of nine, which were mostly too light."}, "notes": ["A carrier's mass is the harmonic mean over directions.", "The distance to the next band is the least at one k-point, among the states within 0.1 eV of the edge.", "Spin–orbit coupling splits a degenerate valence top, and can make the holes' density-of-states mass lighter.", "The remaining notes are on the crystal's structure and ground state.", "The gap of a halide in r²SCAN+rVV10 is typically 25 to 35% too narrow, by our tests.", "With spin–orbit coupling a gap in r²SCAN+rVV10 is usually too narrow, so it needn't be nearer the real one than the gap without."], "structure": {"cell": {"a": 7.198, "c": 10.317}, "sites": [["Rb", "4d", 0, 0.5, 0.25], ["Hf", "2a", 0, 0, 0], ["Br", "4e", 0, 0, 0.2534], ["Cl", "8h", 0.2401, 0.2401, 0]], "relaxed_in": "r²SCAN+rVV10", "starting_structure": "a calculated one from the Alexandria database"}, "values": {"electron_mass_mₑ": 1.7, "electron_masses_by_direction_mₑ": {"in the ab plane": 2.4, "along c": 1.1}, "electron_density_of_states_mass_mₑ": 5.4, "effective_density_of_conduction_states_at_300_K_per_cm3": 3.1e+20, "conduction_bottom_at": "Γ", "distance_to_the_next_conduction_band_eV": 0.0, "hole_mass_mₑ": 1.6, "hole_masses_by_direction_mₑ": {"in the ab plane": 2.5, "along c": 0.96}, "hole_density_of_states_mass_mₑ": 4.1, "effective_density_of_valence_states_at_300_K_per_cm3": 2.1e+20, "valence_top_at": "Γ", "distance_to_the_next_valence_band_eV": 0.0}, "ground_state": {"method": "r²SCAN+rVV10", "program": "dft", "energy_above_hull_meV_per_atom": 3, "magnetic_order": "none"}, "notes_on_the_results": {"notes": ["Two bands meet at the conduction bottom, to within 5 meV.", "Two bands meet at the valence top, to within 5 meV.", "The remaining notes are on the crystal's structure and ground state.", "The crystal's relaxation began in space group C2/m with 9 atoms in the primitive cell, and ended within 0.03 Å of the higher symmetry of space group I4/mmm."]}, "run_times": {"this_property": ["r²SCAN+rVV10 single point with band energies, 5 runs (9 atoms, 48 k-points): from 7 s (bands at 280 k-points) to 17 s (bands at 320 k-points) on 16 vCPUs (Intel Xeon), summing to 67 s.", "r²SCAN+rVV10 single point with band energies (9 atoms, 48 k-points, bands at 32 k-points): 14 s on 4 vCPUs (Intel Xeon).", "BoltzTraP2, band interpolation and Boltzmann transport (9 atoms, 9 bands, 610 irreducible k-points): 43 s on 4 vCPUs (AMD EPYC).", "Together these used 22 vCPU-minutes."]}}